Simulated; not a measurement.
{"fragment": "Cp", "formula": "C5H5", "abbreviations": {"Cp": "cyclopentadienyl, C5H5"}, "face": "NiAl(100)", "about": "Part of a network of reactions for the thermal atomic layer deposition of NiAl on itself. The slab was cut from the crystal at rev-vdW-DF2's lattice (a = 2.881 Å), and is 8.6 Å thick, with its lowest 57% of atoms held and Al outermost. In rev-vdW-DF2 its surface energy is 26% above that of the lowest face that was tried, (110), at chemical potentials midway between those of the film's equilibria with its two neighbouring solids. In rev-vdW-DF2's tests of this slab with Cl, CO and an adatom, a finer k-mesh than the energies' moved an energy of adsorption by up to 0.02 eV (1.4%), a wider cell (where the site was the same) by 0.007 eV (0.4%), and more held layers by 0.03 eV (1.9%), where the percentages are of those energies' mean size.", "method": "Plane-wave PAW DFT. rev-vdW-DF2 made the structures and vibrations, from starts that learned potentials proposed, and r²SCAN+rVV10, optB88-vdW and RPBE are single points on those structures. optB88-vdW is close kin to rev-vdW-DF2, so their agreement shows little, and RPBE has no dispersion, so it binds large fragments too weakly. A star marks what is adsorbed. Each fragment is alone in its cell on a clean face, where a film that grows is crowded and rough. Energies are electronic, with no zero-point energy unless they say so. The slab is Al48Ni36, with its lowest 48 atoms held, in a cell of 1.00 nm² by 25 Å, with a dipole correction. Its k-mesh is 2×2 shifted for structures and 3×3 shifted for energies, which are extrapolated from a Gaussian smearing of 0.2 eV. Each energy had a search for lower electronic states. rev-vdW-DF2's also tested for a magnet, and the other methods have spin only where it found one. Free molecules and solids were relaxed in rev-vdW-DF2 too, in cells and meshes of their own, and each method has one cutoff for them and the slab. Atoms count as bonded within 1.22 times the sum of their covalent radii plus 0.1 Å, and hollows of different stacking aren't told apart. Wavenumbers are with the slab held still, so by the reduced mass the stretch of a bond to one of its atoms is too low, by up to about half where that atom is much the lighter.", "search": "The learned potential PET-MAD relaxed 112 starts, which were made by docking it at random sites. It then tried 96 changes to the lowest. Another learned potential relaxed 144 more starts. DFT relaxed 2 of the proposed structures.", "known_errors": ["Against 9 binding energies of H, O and small molecules on Ru, Rh and Ir, derived from measurements, the mean absolute error was 0.33 eV (29% of the mean size) in rev-vdW-DF2, 0.49 (43%) in r²SCAN+rVV10, 0.33 (29%) in optB88-vdW and 0.29 (25%) in RPBE. In rev-vdW-DF2, all of them were too strong. RPBE's error is mostly that of NH₃ and two alkanes, which it binds too weakly or not at all. In rev-vdW-DF2, 7 differences between them of over 0.2 eV (0.61 on average) were 25% off, and 100% had the right sign. So rev-vdW-DF2 missed our pass mark (0.2 eV and 25%, with differences under 50% off and 85% right in sign). Trends between faces are barely tested. No measured case had a halogen, a precursor or a large ligand, or was on Mo or a compound.", "A random 75 early fragments were searched again, about three times as hard and from another seed. In rev-vdW-DF2 that found a state over 0.1 eV lower (3% of a mean formation energy) in 6 of them, by at most 0.8 eV. The larger ones among them had had about 50 to 65 starts on PET-MAD, where later ones have 112."], "first_starts_that_became_something_else_on_PET-MAD": {"cyclo[CCHCHCHCH]* + H*": 1}, "formation_energy_eV": {"reaction": "5 CH4(g) → (Cp)* + 7.5 H2(g)", "rev-vdW-DF2": 3.73, "r²SCAN+rVV10": 4.34, "optB88-vdW": 3.65, "RPBE": 5.27, "range": "1.62 eV, 38% of their mean size (0.69 eV without RPBE)", "signs": "agree"}, "in_rev-vdW-DF2": {"bonded": "C to 1 Al (×5)", "bonds_to_the_slab_Å": {"C1–Al(s)": [2.05], "C3–Al(s)": [2.53], "C5–Al(s)": [2.48], "C7–Al(s)": [2.05], "C9–Al(s)": [2.04]}, "own_bonds_Å": {"C1–C3": 1.48, "C3–C5": 1.38, "C5–C7": 1.49, "C1–C9": 1.57, "C7–C9": 1.57}, "bader_charge_e": -2.03, "bader_charges_e": {"C1": -0.56, "C3": -0.18, "C5": -0.22, "C7": -0.56, "C9": -0.59}, "work_function_eV": {"clean": 4.22, "with_it": 3.96}, "largest_move_of_a_slab_atom_Å": 0.12, "structure_Å": "C1 0.00 0.00 1.95; H2 -0.47 0.72 2.63; C3 1.42 -0.27 2.27; H4 2.13 0.51 2.55; C5 1.71 -1.61 2.25; H6 2.68 -2.03 2.54; C7 0.52 -2.44 1.94; H8 0.38 -3.26 2.66; C9 -0.68 -1.42 1.90; H10 -1.34 -1.56 2.77; Al(s) -0.05 0.79 0.05; Al(s) 2.36 -0.82 -0.01; Al(s) 0.76 -3.21 0.06; Al(s) -1.62 -1.61 0.10"}, "run_times": ["a search for a fragment's poses with the learned potential PET-MAD (94 atoms): 354 s on 16 vCPUs (Intel Xeon).", "relaxations with a learned potential, and not DFT (94 atoms): 19 s on one shared H100.", "rev-vdW-DF2 relaxation of a slab, 3 runs (84 to 94 atoms): 53 to 130 s each on 16 vCPUs (AMD EPYC, Intel Xeon).", "rev-vdW-DF2 single point on a slab, with a search for lower electronic states, 3 runs (84 to 94 atoms): 25 to 516 s each on 16 vCPUs (AMD EPYC, Intel Xeon).", "r²SCAN+rVV10 single point on a slab, with a search for lower electronic states, 2 runs (84 to 94 atoms): 102 to 214 s each on 16 vCPUs (AMD EPYC, Intel Xeon).", "optB88-vdW single point on a slab, with a search for lower electronic states, 2 runs (84 to 94 atoms): 37 to 209 s each on 16 vCPUs (AMD EPYC, Intel Xeon).", "RPBE single point on a slab, with a search for lower electronic states, 2 runs (84 to 94 atoms): 58 to 70 s each on 16 vCPUs (Intel Xeon).", "rev-vdW-DF2 force constants of an adsorbate by finite differences in the DFT code, 2 runs (94 atoms): 321 to 343 s each on 16 vCPUs (AMD EPYC)."]}